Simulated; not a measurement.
{"formula": "Rb3Pa3HfSe8", "space_group": "R-3m", "property": "magnetic ground state among collinear orders", "method": {"name": "r²SCAN+rVV10", "program": "dft", "known_error": "On compounds of Ce, Yb and the actinides in our tests, it told rightly whether a magnet has a net moment or is an antiferromagnet in 29 of 41, and gave moments to 30 of 43 that have no magnetic order. Its competing phases and elements may have used any of our builds. Put on one zero, their energies agreed within 0.13 meV per atom in nine of ten, but about one magnetic run in fifty ended in another state."}, "notes": ["The moments are spins alone, and a site's is that within a sphere whose radius is about 0.4 of its atom's shortest bond.", "The values with spin–orbit coupling rest on a further run, with no atom moved and the spins started along c. All the others leave it out.", "Few compounds of Pa have been made, so a missing competing phase is likelier than usual.", "A partly filled 5f shell has several states in r²SCAN, and a calculation can end in one that is up to 0.1 eV per atom above the lowest, with another gap and another ranking of the magnetic orders.", "The moments on protactinium are the spins alone, without the orbital moment, which opposes the spin and is usually as large or larger. The real moments on protactinium, and their order, may be quite different, or they may vanish.", "r²SCAN puts the filled 5f levels of protactinium too high and the empty ones too low, so the real gap may be much wider than r²SCAN's."], "caution": "Some of these results are doubtful; see the notes after them.", "values": {"magnetic_order": "antiferromagnetic", "kind_of_order_is_decided_in_this_method": false, "net_moment_μB_per_formula_unit": 0.0, "site_moments_μB": {"Pa": [1.28, -1.28], "Hf": [0.2, -0.2]}, "with_spin_orbit": {"sizes_of_spin_moments_μB": {"Pa": 1.19, "Hf": 0.21}}, "without_it_on_the_same_k_points": {"sizes_of_spin_moments_μB": {"Pa": 1.28, "Hf": 0.2}}}, "structure": {"cell": {"a": 8.13, "c": 24.719}, "sites": [["Rb", "9d", 0.5, 0, 0.5], ["Pa", "9e", 0.5, 0, 0], ["Hf", "3a", 0, 0, 0], ["Se", "6c", 0, 0, 0.2634], ["Se", "18h", 0.1564, 0.8436, 0.0647]], "relaxed_in": "r²SCAN+rVV10", "starting_structure": "a calculated one from the Alexandria database"}, "ground_state": {"method": "r²SCAN+rVV10", "program": "dft", "energy_above_hull_meV_per_atom": 51}, "notes_on_the_results": {"notes": ["By their coarse meshes of k-points, the list's energies can be several meV off.", "The magnetic order is undecided, since the lowest states are too close to rank with confidence. One of them has a net moment of 6.0 μB per formula unit, and the values are for another. Spins are parallel out to 8.13 Å, and opposed in all of the Pa–Pa pairs at 8.57 Å and in all at 9.48 Å. The spins form alternating (001) layers, 8.2 Å apart.", "This is the lowest state found from seven collinear starts. The list's distances and energies, per Pa, are from rougher runs with fewer k-points, on the structure relaxed from parallel spins. With the full k-points, and relaxed only where that promised a gain, this state lies 2.3 meV per Pa below parallel spins. Relaxing this order promised next to no gain, so its structure is the one to which the parallel start relaxed. The list leaves out further states, from +131 up."]}}